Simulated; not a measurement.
{"formula": "CaAgP", "space_group": "P-62m", "property": "point defect", "of": {"defect": "interstitial Ca"}, "method": {"name": "r²SCAN supercell at one k-point, searched from several starting structures in PBEsol, corrected for its size, and set against HSE06's band edges", "program": "VASP 6.6.1, with our DFT code for the band edges and the permittivity, and pydefect 0.10.1 for the correction", "known_error": "This sort of defect wasn't checked systematically, but donors' levels deeper than 0.1 eV were 0.4 eV from measured ones on average, and anion vacancies' 0.6 eV; formation energies were 0.5 eV off for Schottky and Frenkel pairs, nearly all in halides, and a like calculation of neutral oxygen vacancies was 0.8 eV off; those tests had no host whose gap r²SCAN closes."}, "notes": ["Charges from +2 to 0 were calculated, in a supercell of 54 atoms whose images lie 10.9 Å apart. There, at one mean-value k-point, away from Γ, VASP relaxed 14 defect structures with PBEsol, and then, with r²SCAN, the best at each charge that the defect held. A relaxation stops, often at its first step in the second functional, once it is predicted to gain under 4 meV more in the first or 8 meV in the second, and that gain is counted. One that runs out of steps may have up to 50 meV left. The size correction (after Kumagai and Oba) uses a static permittivity of 18 to 25 by axis, from our DFT code's perturbation theory with r²SCAN. That functional gives this crystal next to no gap, so the permittivity is a rough one, from a coarse k-mesh that avoids the points of high symmetry."], "caution": "Some of these results are doubtful; see the notes after them.", "values": {"host_band_gap_eV": 0.15, "stable_charges": [2, 1, 0], "further_charges_may_be_stable": true, "transition_levels": [{"charges": "+2/+1", "above_valence_band_eV": 0.13, "below_conduction_band_eV": 0.02, "kind": "shallow donor"}, {"charges": "+1/0", "above_valence_band_eV": 0.15, "below_conduction_band_eV": 0.01, "kind": "shallow donor"}], "formation_energy_with_fermi_level_at_valence_band_top_eV": {"+2": 4.16, "+1": 4.29, "0": 4.44}, "formation_energy_with_fermi_level_in_mid_gap_eV": 4.31, "growth_for_these_energies": {"favours_the_defect": "most", "chemical_potentials_from_elements_at_0_K_eV": {"Ca": -1.5}, "in_equilibrium_with": ["elemental Ag", "solid Ca₄P₃ (structure by analogy)"]}, "opposite_growth": {"chemical_potentials_from_elements_at_0_K_eV": {"Ca": -2.33}, "in_equilibrium_with": ["elemental Ag", "solid Ca₅P₈ from the Materials Project"], "adds_to_formation_energy_eV": 0.82}}, "structure": {"cell": {"a": 7.031, "c": 4.184}, "sites": [["Ca", "3f", 0.4119, 0, 0], ["Ag", "3g", 0.7482, 0, 0.5], ["P", "1a", 0, 0, 0], ["P", "2d", "1/3", "2/3", 0.5]], "relaxed_in": "r²SCAN", "starting_structure": "a measured one from the Crystallography Open Database"}, "ground_state": {"method": "r²SCAN", "program": "our DFT code", "energy_above_hull_meV_per_atom": 0, "magnetic_order": "none"}, "notes_on_the_results": {"notes": ["Aligned by the mean electrostatic potential, HSE06's valence-band top lies 0.21 eV below r²SCAN's, and its conduction-band bottom 0.06 eV below r²SCAN's, whose gap is 0.01 eV with the supercell's settings. Since its bands meet or nearly do, r²SCAN's edges needn't be the same states as HSE06's, so whatever rests on them is rough. Unless it is said below, a deep level stays put while those edges move, so its depth changes by that edge's shift.", "The level (+2/+1) is shallow: no deeper state of its electron was found by a search that began in PBEsol, and a hydrogen-like model with a calculated band mass of 0.18 free-electron masses binds it by roughly 0.025 eV. The level (+1/0) is shallow: no deeper state of its electron was found by a search that began in PBEsol, and a hydrogen-like model with a calculated band mass of 0.18 free-electron masses binds it by under 0.01 eV.", "At a charge of +2, it has 4 P at 2.72 to 2.77 Å and 3 Ag at 3.02 Å, and one Ag atom has moved 2.9 Å away from it.", "From its element at 0 K, whatever else that would form, it costs 1.50 eV less.", "No run was made at a negative charge, since the search stops where PBEsol shows no level of the defect's own for more electrons, so such a state isn't ruled out. At charges of +2 and 0, six of the structures began with this Ca exchanged with a nearby Ag. Low-lying results were relaxed at neighbouring charges too. The promising ones were relaxed with r²SCAN too, and were to count only where they lay over 0.05 eV below the best other structure. In VASP's runs with r²SCAN, those led to a lower structure than the rest of the search did, by 1.00 eV at +2. At +2 this Ca has taken the place of one Ag, and lies 0.12 Å from that site. So the defect is there really Ca on Ag's site, with an interstitial Ag 3.01 Å away. At +2 that Ag has 2 P at 2.46 Å, 2 Ag at 2.58 Å and 2 Ca at 2.64 Å. No barrier between the forms was calculated, so a higher one may persist, with other levels. With a shallow or a trapped carrier, the defect keeps the form that it has at the charge which binds that carrier. The distortions that might trap a carrier at +2 were sought only on the Ca and the atoms nearest it, which needn't include the displaced Ag. Once this Ca has the site of one Ag, and that atom lies about 3.4 Å away or more, the two are taken as separate defects, and aren't counted here. Those may together cost less.", "Where this defect's charge is +2, an atom has left its site, or a carrier lies some way off, so the defect has no clear centre. The size correction's point charge is then put at whichever of several places, among the defect's parts, makes the correction largest. One point charge describes so extended a defect only roughly, so that energy and its levels are less sure.", "Only its likeliest places were calculated, so a lower one may have been missed. With so narrow a gap in r²SCAN the bands are far from parabolic, so the band mass is rough, and so is a shallow level's depth. Only the nearest neighbours are listed, so longer bonds may be left out.", "The remaining notes are on the crystal's structure and ground state.", "The ground state's bands, in r²SCAN, touch or overlap only slightly, and that functional can close a real gap."]}, "run_times": {"this_property": ["Our DFT code, r²SCAN single point (9 atoms, 96 k-points): 9 s on 4 vCPUs (AMD EPYC).", "Our DFT code, HSE06 single point with band energies, 3 runs (9 atoms, 112 k-points): from 54 s (bands at 1 k-point) to 71 s (bands at 3 k-points) on 16 vCPUs (AMD EPYC), summing to 3.1 min.", "Our DFT code, r²SCAN single point with band energies (9 atoms, 112 k-points, bands at 4 k-points): 10 s on 4 vCPUs (AMD EPYC).", "Our DFT code, r²SCAN DFPT permittivity and Born charges with their ground state (9 atoms, 54 k-points): 4.7 min on 4 vCPUs (AMD EPYC).", "Our DFT code, r²SCAN DFPT Γ-point phonons with their ground state (9 atoms, 54 k-points): 16 min on 4 vCPUs (AMD EPYC).", "pydefect, finite-size charge corrections, 12 runs: 2 to 4 s each on 4 vCPUs (AMD EPYC), summing to 32 s.", "Its runs, timed or not, include those on the perfect crystal, and any on an element, but not those behind its hull of competing phases."]}}